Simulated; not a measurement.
{"series": "Responses to fields and strains: ZrO2 with n Ti on cation sites, in a cell of 32 formula units, as a (001) film at -2% strain", "what_changes": "the number n", "about": "These values are gathered from the members' own records, and the series may have further members that aren't given here. A pair of members is compared in the methods that have both. The methods disagree on it if two put it in opposite orders, each by more than any stated margin, and it's otherwise too close to tell if one is within that margin. Signs are counted likewise. A percentage is null where the mean size is within the margin. Agreement between methods doesn't show that they're right.", "quantities": [{"quantity": "the polar phase's static permittivity normal to the film", "methods_and_checks": ["DFT, for one domain at 0 K, from structures that the learned potential PET-MAD proposed. Each functional has its own relaxations. Against measurements, the static permittivity of stress-free cells in r²SCAN+rVV10 had errors of −31 to +145% (8 values) in HfO2 and its alloys and −11 to +27% (6 values) in ZrO2 and its alloys."], "members": [{"member": "n = 0 (Zr32O64)", "r²SCAN+rVV10": 25.7, "r²SCAN": 26.4, "PBEsol": 26.4, "LDA": 24.9}, {"member": "n = 2 (Zr30Ti2O64)", "r²SCAN+rVV10": 27.7, "r²SCAN": 29.0, "PBEsol": 28.2, "LDA": 26.2}, {"member": "n = 4 (Zr28Ti4O64)", "r²SCAN+rVV10": 30.3, "r²SCAN": 33.4, "PBEsol": 30.3, "LDA": 27.6}], "agreement": {"margin": 0.3, "all methods": {"on_each_member's_sign": {"agree": 3, "disagree": 0}, "on_each_pair's_order": {"agree": 3, "disagree": 0}}, "r²SCAN against r²SCAN+rVV10": {"on_each_member's_sign": {"agree": 3, "disagree": 0}, "on_each_pair's_order": {"agree": 3, "disagree": 0}, "mean_difference": 1.7, "mean_absolute_difference_as_percent_of_the_mean_size": 6.1, "mean_absolute_difference_in_changes_between_members_as_percent_of_their_mean_size": 52.2}, "PBEsol against r²SCAN+rVV10": {"on_each_member's_sign": {"agree": 3, "disagree": 0}, "on_each_pair's_order": {"agree": 3, "disagree": 0}, "mean_difference": 0.4, "mean_absolute_difference_as_percent_of_the_mean_size": 1.4, "mean_absolute_difference_in_changes_between_members_as_percent_of_their_mean_size": 15.2}, "LDA against r²SCAN+rVV10": {"on_each_member's_sign": {"agree": 3, "disagree": 0}, "on_each_pair's_order": {"agree": 3, "disagree": 0}, "mean_difference": -1.67, "mean_absolute_difference_as_percent_of_the_mean_size": 6.0, "mean_absolute_difference_in_changes_between_members_as_percent_of_their_mean_size": 41.3}}}, {"quantity": "the polar phase's e33, in C/m²", "methods_and_checks": ["DFT, for one domain at 0 K, from structures that the learned potential PET-MAD proposed. Each functional has its own relaxations. Signs are for an axis along the polarisation, as counted from the fluorite structure. This quantity wasn't checked against measurements in HfO2 or ZrO2."], "members": [{"member": "n = 0 (Zr32O64)", "r²SCAN+rVV10": -0.98, "r²SCAN": -0.76, "PBEsol": -0.9, "LDA": -1.19}, {"member": "n = 2 (Zr30Ti2O64)", "r²SCAN+rVV10": -1.02, "r²SCAN": -0.93, "PBEsol": -0.91, "LDA": -1.17}, {"member": "n = 4 (Zr28Ti4O64)", "r²SCAN+rVV10": -1.15, "r²SCAN": -1.44, "PBEsol": -0.97, "LDA": -1.15}], "agreement": {"margin": 0.015, "all methods": {"on_each_member's_sign": {"agree": 3, "disagree": 0}, "on_each_pair's_order": {"agree": 0, "disagree": 3}}, "r²SCAN against r²SCAN+rVV10": {"on_each_member's_sign": {"agree": 3, "disagree": 0}, "on_each_pair's_order": {"agree": 3, "disagree": 0}, "mean_difference": 0.00667, "mean_absolute_difference_as_percent_of_the_mean_size": 19.0, "mean_absolute_difference_in_changes_between_members_as_percent_of_their_mean_size": 300.0}, "PBEsol against r²SCAN+rVV10": {"on_each_member's_sign": {"agree": 3, "disagree": 0}, "on_each_pair's_order": {"agree": 2, "disagree": 0, "too_close_to_tell": 1}, "mean_difference": 0.123, "mean_absolute_difference_as_percent_of_the_mean_size": 11.7, "mean_absolute_difference_in_changes_between_members_as_percent_of_their_mean_size": 58.8}, "LDA against r²SCAN+rVV10": {"on_each_member's_sign": {"agree": 3, "disagree": 0}, "on_each_pair's_order": {"agree": 0, "disagree": 3}, "mean_difference": -0.12, "mean_absolute_difference_as_percent_of_the_mean_size": 11.4, "mean_absolute_difference_in_changes_between_members_as_percent_of_their_mean_size": 123.5}}}, {"quantity": "the polar phase's d33 with its plane clamped, in pm/V", "methods_and_checks": ["DFT, for one domain at 0 K, from structures that the learned potential PET-MAD proposed. Each functional has its own relaxations. Signs are for an axis along the polarisation, as counted from the fluorite structure. This quantity wasn't checked against measurements in HfO2 or ZrO2."], "members": [{"member": "n = 0 (Zr32O64)", "r²SCAN+rVV10": -2.43, "r²SCAN": -1.87, "PBEsol": -2.28, "LDA": -2.91}, {"member": "n = 2 (Zr30Ti2O64)", "r²SCAN+rVV10": -2.57, "r²SCAN": -2.33, "PBEsol": -2.35, "LDA": -2.89}, {"member": "n = 4 (Zr28Ti4O64)", "r²SCAN+rVV10": -2.98, "r²SCAN": -3.91, "PBEsol": -2.54, "LDA": -2.85}], "agreement": {"margin": 0.05, "all methods": {"on_each_member's_sign": {"agree": 3, "disagree": 0}, "on_each_pair's_order": {"agree": 0, "disagree": 1, "too_close_to_tell": 2}}, "r²SCAN against r²SCAN+rVV10": {"on_each_member's_sign": {"agree": 3, "disagree": 0}, "on_each_pair's_order": {"agree": 3, "disagree": 0}, "mean_difference": -0.0433, "mean_absolute_difference_as_percent_of_the_mean_size": 21.7, "mean_absolute_difference_in_changes_between_members_as_percent_of_their_mean_size": 270.9}, "PBEsol against r²SCAN+rVV10": {"on_each_member's_sign": {"agree": 3, "disagree": 0}, "on_each_pair's_order": {"agree": 3, "disagree": 0}, "mean_difference": 0.27, "mean_absolute_difference_as_percent_of_the_mean_size": 10.2, "mean_absolute_difference_in_changes_between_members_as_percent_of_their_mean_size": 52.7}, "LDA against r²SCAN+rVV10": {"on_each_member's_sign": {"agree": 3, "disagree": 0}, "on_each_pair's_order": {"agree": 0, "disagree": 1, "too_close_to_tell": 2}, "mean_difference": -0.223, "mean_absolute_difference_as_percent_of_the_mean_size": 11.7, "mean_absolute_difference_in_changes_between_members_as_percent_of_their_mean_size": 110.9}}}, {"quantity": "the tetragonal phase's static permittivity normal to the film, with its fourfold axis in the film's plane", "methods_and_checks": ["DFT, for one domain at 0 K, from structures that the learned potential PET-MAD proposed. Each functional has its own relaxations. Against measurements, the static permittivity of stress-free cells in r²SCAN+rVV10 had errors of −31 to +145% (8 values) in HfO2 and its alloys and −11 to +27% (6 values) in ZrO2 and its alloys."], "members": [{"member": "n = 0 (Zr32O64)", "r²SCAN+rVV10": 52.7, "r²SCAN": 59.8, "PBEsol": 56.1, "LDA": 45.2}, {"member": "n = 4 (Zr28Ti4O64)", "note": "In r²SCAN the tetragonal cell has distorted with the cell's own period, and only 79% of the Hf and Zr that could have eight bonds keep them. That can halve its permittivity. The other methods are in a less distorted form.", "r²SCAN+rVV10": 66.2, "r²SCAN": 67.4, "PBEsol": 74.7, "LDA": 51.0}], "agreement": {"margin": 0.5, "all methods": {"on_each_member's_sign": {"agree": 2, "disagree": 0}, "on_each_pair's_order": {"agree": 1, "disagree": 0}}, "r²SCAN against r²SCAN+rVV10": {"on_each_member's_sign": {"agree": 2, "disagree": 0}, "on_each_pair's_order": {"agree": 1, "disagree": 0}, "mean_difference": 4.15, "mean_absolute_difference_as_percent_of_the_mean_size": 7.0, "mean_absolute_difference_in_changes_between_members_as_percent_of_their_mean_size": 43.7}, "PBEsol against r²SCAN+rVV10": {"on_each_member's_sign": {"agree": 2, "disagree": 0}, "on_each_pair's_order": {"agree": 1, "disagree": 0}, "mean_difference": 5.95, "mean_absolute_difference_as_percent_of_the_mean_size": 10.0, "mean_absolute_difference_in_changes_between_members_as_percent_of_their_mean_size": 37.8}, "LDA against r²SCAN+rVV10": {"on_each_member's_sign": {"agree": 2, "disagree": 0}, "on_each_pair's_order": {"agree": 1, "disagree": 0}, "mean_difference": -11.4, "mean_absolute_difference_as_percent_of_the_mean_size": 19.1, "mean_absolute_difference_in_changes_between_members_as_percent_of_their_mean_size": 57.0}}}, {"quantity": "the monoclinic phase's static permittivity normal to the film, with its long axis (when stress-free) along the film's normal and its twofold axis in the film's plane", "methods_and_checks": ["DFT, for one domain at 0 K, from structures that the learned potential PET-MAD proposed. Each functional has its own relaxations. Against measurements, the static permittivity of stress-free cells in r²SCAN+rVV10 had errors of −31 to +145% (8 values) in HfO2 and its alloys and −11 to +27% (6 values) in ZrO2 and its alloys."], "members": [{"member": "n = 0 (Zr32O64)", "r²SCAN+rVV10": 16.0, "r²SCAN": 16.2, "PBEsol": 16.4, "LDA": 15.6}, {"member": "n = 2 (Zr30Ti2O64)", "r²SCAN+rVV10": 16.6, "r²SCAN": 16.9, "PBEsol": 17.1, "LDA": 16.2}, {"member": "n = 4 (Zr28Ti4O64)", "r²SCAN+rVV10": 17.2, "r²SCAN": 17.5, "PBEsol": 17.5, "LDA": 16.6}], "agreement": {"margin": 0.2, "all methods": {"on_each_member's_sign": {"agree": 3, "disagree": 0}, "on_each_pair's_order": {"agree": 3, "disagree": 0}}, "r²SCAN against r²SCAN+rVV10": {"on_each_member's_sign": {"agree": 3, "disagree": 0}, "on_each_pair's_order": {"agree": 3, "disagree": 0}, "mean_difference": 0.267, "mean_absolute_difference_as_percent_of_the_mean_size": 1.6, "mean_absolute_difference_in_changes_between_members_as_percent_of_their_mean_size": 8.3}, "PBEsol against r²SCAN+rVV10": {"on_each_member's_sign": {"agree": 3, "disagree": 0}, "on_each_pair's_order": {"agree": 3, "disagree": 0}, "mean_difference": 0.4, "mean_absolute_difference_as_percent_of_the_mean_size": 2.4, "mean_absolute_difference_in_changes_between_members_as_percent_of_their_mean_size": 16.7}, "LDA against r²SCAN+rVV10": {"on_each_member's_sign": {"agree": 3, "disagree": 0}, "on_each_pair's_order": {"agree": 3, "disagree": 0}, "mean_difference": -0.467, "mean_absolute_difference_as_percent_of_the_mean_size": 2.8, "mean_absolute_difference_in_changes_between_members_as_percent_of_their_mean_size": 16.7}}}]}